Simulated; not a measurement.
{"formula": "ZnGaAlTeSe3", "space_group": "P1", "property": "Pockels effect", "method": {"name": "r²SCAN perturbation theory for χ⁽²⁾, the Raman tensors and the Born charges, and r²SCAN+rVV10 finite displacements for the vibrations at Γ, in a clamped cell at 0 K and at low optical frequency", "program": "The DFT code, with our own scripts for combining those by Veithen, Gonze and Ghosez's formula", "known_error": "In our tests on ten bulk crystals with gaps over 1.5 eV in r²SCAN, a main entry was typically 16% from the measured one and 0.6 to 1.3 times it, but three or four times off against films of AlN and GaN, and other entries were rougher."}, "notes": ["r is in Voigt's notation, with x along a and y in the plane of a and b. Symmetry gives the entries that aren't listed, and all change sign in the inverted crystal.", "Each largest value is over all polarisations of the light and directions of the field. The field's sense, which isn't given, is the one that makes r positive, and its parts' signs follow that.", "A field E changes the refractive index n by −n³rE/2.", "The electrons' and the ions' parts are given for the six largest entries only.", "The values leave out spin–orbit coupling.", "The remaining notes are on the crystal's structure and ground state.", "The gap in r²SCAN+rVV10 is typically 20 to 30% too narrow, by our tests.", "With spin–orbit coupling a gap in r²SCAN+rVV10 is usually too narrow, so it needn't be nearer the real one than the gap without."], "values": {"largest_r_pm_per_V": 4.4, "largest_n3r_pm_per_V": 76.8, "largest_n3r_over_the_permittivity_along_the_field_pm_per_V": 7.98, "of_the_largest_r": {"light_polarised": "at θ = 58° from z and φ = 47° from x", "field": "at θ = 48° from z and φ = 48° from x", "electrons_part_pm_per_V": 3.72, "ions_part_pm_per_V": 0.68, "clamped_permittivity_along_the_field": 9.65, "vibrations_that_give_most": [{"frequency_cm-1": 118, "part_pm_per_V": 1.24, "kinetic_energy": "59% on Se, 24% on Ga and 13% on Te"}, {"frequency_cm-1": 134, "part_pm_per_V": -0.36, "kinetic_energy": "84% on Se and 12% on Te"}, {"frequency_cm-1": 218, "part_pm_per_V": -0.34, "kinetic_energy": "49% on Ga and 36% on Se"}]}, "r_pm_per_V": {"r63": -3.13, "r41": -3.04, "r52": -3.02, "r11": -0.86, "r23": -0.82, "r53": -0.61, "r51": 0.52, "r42": -0.51, "r31": -0.49, "r22": -0.32, "r62": -0.18, "r21": -0.16, "r13": 0.14, "r33": -0.13, "r61": -0.04, "r32": 0.03, "r43": -0.01, "r12": -0.01}, "electrons_parts_pm_per_V": {"r63": -2.88, "r41": -2.83, "r52": -2.82, "r11": -0.58, "r23": -0.6, "r53": -0.41}, "ions_parts_pm_per_V": {"r63": -0.25, "r41": -0.2, "r52": -0.21, "r11": -0.28, "r23": -0.22, "r53": -0.2}, "refractive_indices_for_light_polarised": {"at θ = 81° from z and φ = −43° from x": 2.569, "at θ = 58° from z and φ = 52° from x": 2.594, "at θ = 33° from z and φ = −147° from x": 2.621}}, "structure": {"cell": {"a": 5.646, "b": 5.669, "c": 6.771, "alpha": 113.42, "beta": 113.74, "gamma": 91.04}, "sites": [["Zn", "1a", 0, 0, 0], ["Ga", "1a", 0.2261, 0.7413, 0.4876], ["Al", "1a", 0.4832, 0.518, 0.0021], ["Te", "1a", 0.6199, 0.1418, 0.7199], ["Se", "1a", 0.1025, 0.6117, 0.7395], ["Se", "1a", 0.3775, 0.3831, 0.257], ["Se", "1a", 0.8571, 0.8846, 0.2559]], "relaxed_in": "r²SCAN+rVV10", "starting_structure": "a calculated one from the Open Quantum Materials Database"}, "ground_state": {"method": "r²SCAN+rVV10", "program": "dft", "energy_above_hull_meV_per_atom": 29, "magnetic_order": "none"}, "notes_on_the_results": {"notes": ["The electrons' response keeps r²SCAN's own gap, which is about 2.2 eV on its k-mesh, though a mesh can miss the band edges. The cell is clamped, as above its acoustic resonances, so the part that a piezoelectric strain adds is left out.", "The product n³r is largest for about the same light and field as r.", "The ratio of n³r to the clamped permittivity along the field is largest for about the same light and field as r."]}, "run_times": {"this_property": ["r²SCAN DFPT Raman tensors and χ⁽²⁾ with their ground state (7 atoms, 4×4×4 k-mesh, 384-point k-mesh for the density and further k-points of its own for the field's response): 12 min on 16 vCPUs (Intel Xeon).", "r²SCAN+rVV10 finite-difference Γ-point phonons with their ground state (7 atoms, 100 k-points): 4.1 min on 16 vCPUs (Intel Xeon).", "r²SCAN DFPT permittivity and Born charges with their ground state (7 atoms, 100 k-points, further k-points of its own for the field's response): 60 s on 16 vCPUs (AMD EPYC).", "Together these used 4.5 vCPU-hours."]}}